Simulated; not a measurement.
{"formula": "Cu2NpBr6", "space_group": "P2_1/c", "property": "Mössbauer parameters", "of": {"nucleus": "237Np"}, "method": {"name": "r²SCAN+rVV10", "program": "dft", "known_error": "In our tests its isomer shifts missed 6 measured ones by 6 mm/s on average, of a range of 92."}, "notes": ["The parameters are for atoms at rest. They are calculated with harder PAW data than usual. Velocities are for the γ ray of 59.54 keV. They are calculated without the U, on the structure and in the magnetic order that r²SCAN+U+rVV10 gave. The coupling is eQVzz, for the ground level's tabulated quadrupole moment Q of +3886 mb (Stone, IAEA, INDC(NDS)-0833, 2021).", "The isomer shift is against NpAl₂, from the density at the nucleus by a straight line that is fitted to the measured shifts of 6 sites. So few sites, of which only one is in a metal, make the known error itself unsure. The one of Np(VI) was missed by 16 mm/s when it was left out of the fit. We haven't compared this nucleus's calculated couplings with measured ones.", "Spin–orbit coupling is left out, which can move the gradients at and beside Np. In our tests it moved some heavy elements' by next to nothing, and Bi's in Bi₂Se₃ by over half.", "The gradients are those of the magnetic state, whose order, uneven filling of the orbitals or slight distortion can give a site a gradient or an asymmetry that the structure's symmetry forbids.", "The remaining notes are on the crystal's structure and ground state.", "A partly filled 5f shell has several states in r²SCAN, and a calculation can end in one that is up to 0.1 eV per atom above the lowest, with another gap and another ranking of the magnetic orders.", "The ground state's moments on neptunium are the spins alone, without the orbital moments that spin–orbit coupling brings. The real moments on neptunium, and their order, may be quite different, or they may vanish.", "r²SCAN puts the filled 5f levels of neptunium too high and the empty ones too low, so the real gap may be much wider than r²SCAN's, as it was by 1.5 to 2 eV in our tests of three dioxides.", "r²SCAN+U+rVV10 can choose the wrong magnetic order, or give one to a crystal that really has none."], "caution": "The crystal's structure or ground state is in some doubt; see the notes after the results.", "structure": {"cell": {"a": 6.55, "b": 6.719, "c": 13.373, "beta": 117.86}, "sites": [["Cu", "4e", 0.551, 0.0996, 0.1058], ["Np", "2a", 0, 0, 0], ["Br", "4e", 0.0582, 0.682, 0.3278], ["Br", "4e", 0.2529, 0.1738, 0.4947], ["Br", "4e", 0.4045, 0.6782, 0.6621]], "relaxed_in": "r²SCAN+U+rVV10 (U = 3 eV on Cu)", "starting_structure": "a calculated one from the Alexandria database"}, "values": {"sites": {"Np": {"isomer_shift_mm_per_s": 2, "quadrupole_coupling_mm_per_s": null}}}, "ground_state": {"method": "r²SCAN+U+rVV10", "program": "dft", "energy_above_hull_meV_per_atom": 0, "magnetic_order": "antiferromagnetic"}, "notes_on_the_results": {"notes": ["At Np the calculation gives a quadrupole coupling eQVzz of −7.65 mm/s, from Vzz = −3.91 at 20° to its shortest bond (to Br) and η = 0.03, with Vzz in 10²¹ V/m².", "No quadrupole coupling is given as a value, since the f shell may be partly filled, and this calculation can't be relied on for which of its orbitals are filled.", "No hyperfine field is given, since at Np it usually comes mostly from the 5f electrons' orbital moment, which needs spin–orbit coupling.", "The remaining notes are on the crystal's structure and ground state.", "The crystal's relaxation moved far from the starting structure."]}, "run_times": {"this_property": ["r²SCAN+rVV10 single point, 2 runs (36 atoms, spin-polarised): 2.1 min (12 k-points) and 5.2 min (48 k-points) on 16 vCPUs.", "r²SCAN+rVV10 single point with electric field gradients (36 atoms, 48 k-points, spin-polarised, 800 eV cutoff): 20 min on 32 vCPUs (Intel Xeon).", "Together these used 13 vCPU-hours."]}}